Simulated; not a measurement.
{"formula": "Ga1.875Sc0.125O3", "space_group": "C2/m", "property": "random alloy", "of": {"alloy": "(Ga1-xScx)2O3", "x": 0.062}, "method": {"name": "r²SCAN on a special quasirandom cell of 120 atoms, at 0 K and without the entropy of mixing; the gap is HSE06's without spin–orbit coupling, self-consistent on one k-point, plus what a dense mesh adds in the end members, and with degenerate band edges averaged", "program": "The DFT code, and icet 4.0 for the arrangement", "known_error": "In our tests on crystals other than halides to which it gave 4 to 6 eV, HSE06 missed 14 measured band gaps by 0.4 eV on average, nearly always too narrow, and 28 edges of absorption by as much, either way."}, "notes": ["In our tests two codes' mixing energies differed by up to 1.3 meV per atom, which here would be 0.06 eV in the interaction parameter.", "The cell holds only 3 Sc atoms, so it is a rough stand-in for a random alloy.", "The distances are means over each shared site's 4 or 6 nearest atoms.", "Sc could take 2 kinds of site, and which it prefers wasn't sought.", "Coordinates of k are in the reciprocal axes of the conventional cell."], "structure": {"cell": {"a": 12.264, "b": 3.051, "c": 5.86, "beta": 104.04}, "sites": [[{"Ga": 0.938, "Sc": 0.062}, "4i", 0.0919, 0, 0.2958], [{"Ga": 0.938, "Sc": 0.062}, "4i", 0.3414, 0, 0.1849], ["O", "4i", 0.1651, 0, 0.6108], ["O", "4i", 0.1731, 0, 0.0622], ["O", "4i", 0.4958, 0, 0.7552]], "relaxed_in": "r²SCAN", "starting_structure": "one between the relaxed Ga2O3 and Sc2O3, both begun in the structure of Ga2O3, which is a measured one from the Crystallography Open Database"}, "values": {"band_gap_eV": 4.28, "band_gap_with_spin_orbit_eV": 4.28, "gap_type": "indirect", "valence_top_at": "near k = (1, 0.1, −0.5)", "conduction_bottom_at": "Γ", "least_direct_gap_eV": 4.39, "bowing_at_this_x_eV": null, "end_members_gaps_in_this_structure_eV": {"Ga2O3": 4.18}, "mixing_energy_meV_per_atom": 14.7, "interaction_parameter_eV_per_shared_site": 0.628, "formation_energy_eV_per_atom": -2.178, "density_g_per_cm3": 5.76, "volume_Å3_per_atom": 10.64, "volume_above_vegards_law_percent": 0.3, "mean_nearest_neighbour_distances_Å": {"Ga–O": 1.94, "Sc–O": 2.02}}, "ground_state": {"method": "r²SCAN", "program": "dft", "energy_above_hull_meV_per_atom": 20}, "notes_on_the_results": {"notes": ["The bowing has no value, since the end members' structures differ too much. Taken as they stand, the gaps would give −0.07 eV.", "That figure is of the gap from near k = (1, 0.1, −0.5) to Γ, which is 4.18 eV in Ga2O3 and 5.70 in Sc2O3.", "In the form that it relaxes to, Sc2O3 has a gap of 5.54 eV.", "Sc2O3 keeps this space group, but differs much from Ga2O3 in its atoms' places or its cell's shape, and the mixing energy and Vegard's law are taken from that form.", "Among measured and predicted phases the hull is of Ga2O3 (C2/m) and ScGaO3 (P6_3cm), and lies 5 meV per atom below those end members.", "The structure is the supercell's average, in Ga2O3's symmetry, and the atoms lie up to 0.18 Å from its sites. A learned potential took the relaxation's first steps, and DFT finished it.", "The formation energy is relative to α-Ga, hcp Sc (ferromagnetic in r²SCAN, unlike the real metal; the moments lower that metal by about 40 meV per Sc atom) and O₂ molecules."]}, "run_times": {"this_property": ["r²SCAN single point, 3 runs (10 atoms): from 6 s (96 k-points) to 21 s (96 k-points, spin-polarised) on 4 vCPUs, summing to 39 s.", "r²SCAN relaxation (10 atoms, 96 k-points, 6 steps): 25 s on 4 vCPUs (Intel Xeon).", "r²SCAN single point with band energies, 3 runs (10 atoms, 96 k-points): from 13 s (bands at 34 k-points) to 35 s (bands at 179 k-points) on 4 vCPUs (Intel Xeon), summing to 63 s.", "The learned potential PET-MAD, first guess at the structure, which DFT may not use (10 atoms): 17 s on 4 vCPUs (AMD EPYC).", "r²SCAN single point, 4 runs (10 atoms): from 7 s (96 k-points) to 12 s (392 k-points) on 4 vCPUs (Intel Xeon), summing to 42 s.", "r²SCAN relaxation, 3 runs (10 atoms): from 5 s (60 k-points, 2 steps) to 10 s (36 k-points, 11 steps) on 4 vCPUs (Intel Xeon), summing to 23 s.", "r²SCAN relaxation (120 atoms, 2×2×2 k-mesh, 5 steps): 46 s on 16 vCPUs (AMD EPYC).", "r²SCAN single point with band energies, 5 runs (10 atoms): from 5 s (12 k-points, bands at 8 k-points) to 14 s (96 k-points, bands at 158 k-points) on 4 vCPUs (Intel Xeon), summing to 40 s.", "r²SCAN single point with band energies (120 atoms, 1 k-point, bands at 11 k-points): 46 s on 16 vCPUs (Intel Xeon).", "The learned potential PET-MAD, relaxations of the shaken end members, with the choice of their supercell (120 atoms): 40 s on 4 vCPUs (Intel Xeon).", "HSE06 single point with band energies, 4 runs (10 atoms, bands at 8 k-points): from 10 s (60 k-points) to 16 s (72 k-points) on 16 vCPUs, summing to 46 s.", "icet and the learned potential PET-MAD, search for a special quasirandom structure, and its relaxation to start DFT from (120 atoms): 52 s on 4 vCPUs (Intel Xeon).", "r²SCAN+SOC single point with band energies, 2 runs (10 atoms, 12 k-points, bands at 8 k-points): 10 to 11 s each on 4 vCPUs (Intel Xeon).", "HSE06 single point with unfolded bands (120 atoms, 1 k-point, bands at 8 k-points): 67 min on 16 vCPUs (Intel Xeon).", "Together these used 19 vCPU-hours.", "Its runs, timed or not, include those on its pure end members."]}}